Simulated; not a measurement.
{"formula": "Y8AuGe3Te4", "space_group": "R-3m", "property": "electric field gradients and quadrupole couplings", "method": {"name": "r²SCAN+rVV10", "program": "dft", "known_error": "These runs use's own PAW data, which differ from the ground state's."}, "notes": ["The gradients are for atoms at rest. Vzz is the tensor's principal value of largest size. A coupling is the size of eQVzz/h, for the isotope's tabulated quadrupole moment Q (Stone, IAEA, INDC(NDS)-0833, 2021). A site's number counts its element's sites in the structure's order.", "Spin–orbit coupling is left out, which can move the gradients at and beside Au and Te. In our tests it moved some heavy elements' by next to nothing, and Bi's in Bi₂Se₃ by over half."], "caution": "Some of these results are doubtful; see the notes after them.", "structure": {"cell": {"a": 8.44, "c": 21.277}, "sites": [["Y", "6c", 0, 0, 0.2604], ["Y", "18h", 0.1634, 0.8366, 0.592], ["Au", "3a", 0, 0, 0], ["Ge", "9e", 0.5, 0, 0], ["Te", "3b", 0, 0, 0.5], ["Te", "9d", 0.5, 0, 0.5]], "relaxed_in": "r²SCAN+rVV10", "starting_structure": "a calculated one from the Alexandria database"}, "values": {"sites": {"Y1": {"Vzz_1e21_V_per_m2": 0.58, "asymmetry": 0.0}, "Y2": {"Vzz_1e21_V_per_m2": 2.19, "asymmetry": 0.12}, "Au": {"Vzz_1e21_V_per_m2": -11.4, "asymmetry": 0.0, "Vzz_axis": "along c", "isotope": "197Au", "quadrupole_coupling_size_MHz": 151, "highest_NQR_line_MHz": 75.4}, "Ge": {"Vzz_1e21_V_per_m2": 2.23, "asymmetry": 0.89, "isotope": "73Ge", "quadrupole_coupling_size_MHz": 10.6, "highest_NQR_line_MHz": 1.64}, "Te1": {"Vzz_1e21_V_per_m2": 1.32, "asymmetry": 0.0}, "Te2": {"Vzz_1e21_V_per_m2": -2.09, "asymmetry": 0.71}}}, "ground_state": {"method": "r²SCAN+rVV10", "program": "dft", "energy_above_hull_meV_per_atom": 51, "magnetic_order": "none"}, "notes_on_the_results": {"notes": ["At Au, a coarser mesh of k-points changes the gradient by 7%.", "By Löwdin's projections in the DFT code, Au's d orbitals hold 9.61 electrons, and dxy + dx²−y² − (dxz + dyz)/2 − dz² is −0.01, with z along the axis of Vzz. These counts move charge from anions to cations, so they compare only between sites with like neighbours, and to about 0.03 electron. A positive imbalance makes Vzz more positive, but uneven p orbitals, which aren't counted, often outweigh it.", "The gradient at Au is less sure than the known error says. Those of linear gold(I) were 11 to 38% too small, and those of square-planar gold(III) up to 1.9 mm/s off, most of all where the measured one is near zero.", "At Y1, Y2, Ge, Te1 and Te2, a coarser mesh of k-points may change the gradient by up to a quarter, or by 0.04 × 10²¹ V/m² where it is small.", "Where the asymmetry is near 1, Vzz's sign and axis say little."]}, "run_times": {"this_property": ["r²SCAN+rVV10 single point with electric field gradients (16 atoms, 432 k-points): 2.2 min on 4 vCPUs (Intel Xeon).", "r²SCAN+rVV10 single point with electric field gradients on a coarser k-mesh as a check (16 atoms, 6×6×6 k-mesh): 1.9 min on 4 vCPUs (Intel Xeon).", "r²SCAN+rVV10 single point (16 atoms, 8×8×8 k-mesh): 23 s on 16 vCPUs (AMD EPYC).", "Together these used 23 vCPU-minutes."]}}